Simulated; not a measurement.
{"formula": "Mn2PuSe4", "space_group": "Cmcm", "property": "relaxed structure and formation energy", "method": {"name": "r²SCAN", "program": "dft", "known_error": "On compounds of Pa to Cm in our tests, with or without rVV10, it missed over 50 measured formation enthalpies by 0.07 to 0.08 eV per atom and 147 volumes by 2.2% on average."}, "notes": ["A learned potential took the relaxation's first steps, and DFT finished it. No distortion of lower symmetry was looked for, except any that an order of spins or orbitals brings, so the crystal may be unstable against one.", "The values with spin–orbit coupling rest on a further run, with no atom moved and the spins started along c. All the others leave it out. With Pa to Cm we haven't tested the coupling's effect on the formation energy against measurement, and it can differ much between functionals and between programs.", "The hull is built from a list of measured and predicted phases of these elements, in the same method. Most of those were relaxed by a learned potential and then loosely by DFT, which in a few left the potential's cell as it was.", "In our tests the cohesive energies of 22 transition metals missed by 0.4 eV per atom on average, and a compound carries its elements' errors in proportion.", "In our tests the cohesive energies of Th to Cm missed by up to 1 eV per atom.", "The density takes Pu's mass number as 244.", "The states at the Fermi level are averaged over about 0.1 eV.", "A label such as Se1 counts that element's sites, in the structure's order.", "Our list of phases has no other structure of this formula, so none was compared.", "A partly filled 5f shell has several states in r²SCAN, and a calculation can end in one that is up to 0.1 eV per atom above the lowest, with another gap and another ranking of the magnetic orders.", "The moments on plutonium are the spins alone, without the orbital moment, which opposes the spin and is usually as large or larger. The real moments on plutonium, and their order, may be quite different, or they may vanish. With five 5f electrons plutonium's real moment is about 1 μB at most, and with six it is zero, so a larger spin here doesn't mean a larger real moment.", "Plutonium has no stable isotope, so this crystal is radioactive.", "r²SCAN puts the filled 5f levels of plutonium too high and the empty ones too low, which can close a gap, and then makes its magnetic order unreliable.", "Without a U, r²SCAN can turn an insulating sulfide or selenide with moments into a metal, as r²SCAN did GaV₄S₈ in our tests, though most such metals had no gap in HSE06 either.", "r²SCAN can give a metal moments that are too large, or that the real one lacks, and can choose the wrong order."], "structure": {"cell": {"a": 3.889, "b": 12.619, "c": 12.789}, "sites": [["Mn", "8f", 0, 0.3676, 0.0653], ["Pu", "4c", 0, 0.1145, 0.25], ["Se", "4a", 0, 0, 0], ["Se", "4c", 0, 0.4456, 0.25], ["Se", "8f", 0, 0.2744, 0.6132]], "relaxed_in": "r²SCAN", "before_relaxation": {"source": "a calculated one from the Alexandria database", "space_group": "Cmcm", "cell": {"a": 3.872, "b": 12.437, "c": 12.845}, "sites": [["Mn", "8f", 0, 0.3678, 0.0671], ["Pu", "4c", 0, 0.1184, 0.25], ["Se", "4a", 0, 0, 0], ["Se", "4c", 0, 0.447, 0.25], ["Se", "8f", 0, 0.2736, 0.612]]}}, "values": {"formation_energy_eV_per_atom": -1.216, "energy_above_hull_meV_per_atom": 34, "cohesive_energy_eV_per_atom": 4.05, "band_gap_eV": 0.0, "states_at_fermi_level_per_eV_per_atom": 0.47, "unenhanced_sommerfeld_coefficient_mJ_per_K2_per_mol_of_atoms": 1.11, "density_g_per_cm3": 7.09, "volume_Å3_per_atom": 22.41, "magnetic_order": "ferromagnetic", "kind_of_order_is_decided_in_this_method": true, "net_moment_μB_per_formula_unit": 14.0, "formation_energy_with_spin_orbit_eV_per_atom": -1.208, "band_gap_with_spin_orbit_eV": 0.0, "states_at_fermi_level_with_spin_orbit_per_eV_per_atom": 0.5, "dimensions_of_bonding": 3, "is_polar": false, "nearest_neighbours_Å": {"Mn–Se": 2.56, "Pu–Se": 2.89}, "neighbours": {"Mn": "6 Se at 2.56 to 2.71 Å [MnSe₆ octahedron, angles 84 to 93°]", "Pu": "8 Se (2 at 2.89, 4 at 2.97 and 2 at 3.51 Å) [1 more Se at 4.18 Å]", "Se1": "4 Mn at 2.70 Å and 2 Pu at 3.51 Å", "Se2": "2 Mn at 2.56 Å (135° apart) and 2 Pu at 2.89 Å", "Se3": "3 Mn (1 at 2.57 and 2 at 2.71 Å) and 2 Pu at 2.97 Å"}, "shortest_distances_of_other_pairs_Å": {"Mn–Mn": 3.73, "Pu–Pu": 3.89, "Mn–Pu": 3.97}, "lowest_mixture_of_other_formulas": [{"formula": "MnSe", "space_group": "F-43m", "share_of_atoms": 0.571, "formation_energy_eV_per_atom": -0.94, "structure_is_from": "the Materials Project"}, {"formula": "PuSe2", "space_group": "P2_1/c", "share_of_atoms": 0.429, "formation_energy_eV_per_atom": -1.661, "structure_is_by_analogy": true}], "energy_above_that_mixture_meV_per_atom": 34}, "notes_on_the_results": {"notes": ["Through its 6 Se, Mn shares edges with 5 Mn and 5 Pu, and corners with 3 Mn (Mn–Se–Mn 135 to 180°) and 2 Pu. Through its 8 Se, Pu shares faces with 2 Pu, edges with 10 Mn, and corners with 4 Mn and 2 Pu.", "The formation energy is relative to antiferromagnetic δ-Mn (lower in r²SCAN than its usual form), distorted δ-Pu (not its usual form, antiferromagnetic in r²SCAN, unlike the real metal) and trigonal Se.", "The MnSe in the mixture lies 40 meV per atom below its usual form, which is in space group Fm-3m (COD 1541251)."]}, "run_times": {"relaxation_and_ground_state": ["The learned potential PET-OMat, first guess at the structure, which DFT may not use (14 atoms): 7 s on 4 vCPUs (Intel Xeon).", "r²SCAN single point, 6 runs (14 atoms, spin-polarised): from 57 s (40 k-points) to 7.4 min (96 k-points, light settings) on 4 vCPUs (Intel Xeon), summing to 22 min.", "r²SCAN single point, 11 runs (spin-polarised): from 54 s to 6.6 min (both of those: 28 atoms, 48 k-points, light settings) on 16 vCPUs, summing to 37 min.", "r²SCAN single point (28 atoms, 168 k-points, spin-polarised): 39 min on 32 vCPUs (Intel Xeon).", "r²SCAN relaxation, 2 runs (14 atoms, 180 k-points, spin-polarised): 5.0 min (7 steps) and 13 min (8 steps) on 16 vCPUs (Intel Xeon).", "r²SCAN relaxation (28 atoms, 60 k-points, spin-polarised, 8 steps): 35 min on 32 vCPUs (Intel Xeon).", "r²SCAN relaxation, with its SCF unconverged (28 atoms, 60 k-points, spin-polarised): 3.0 min on 16 vCPUs (AMD EPYC).", "r²SCAN single point, with its SCF unconverged (28 atoms, 168 k-points, spin-polarised): 19 min on 16 vCPUs (Intel Xeon).", "r²SCAN single point with band energies, 3 runs (14 atoms, 324 k-points, spin-polarised): from 2.4 min (bands at 150 k-points) to 2.6 min (bands at 7 k-points) on 16 vCPUs (Intel Xeon), summing to 7.5 min.", "r²SCAN single point with density of states (14 atoms, 96 k-points, 768-point k-mesh for the density of states, spin-polarised): 2.4 min on 16 vCPUs (Intel Xeon).", "r²SCAN+SOC single point with density of states (14 atoms, 96 k-points, 768-point k-mesh for the density of states): 13 min on 16 vCPUs (Intel Xeon).", "Together these used 67 vCPU-hours."]}}